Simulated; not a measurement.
{"formula": "YSc2Sn", "space_group": "Cmcm", "property": "phonon-limited electrical resistivity", "method": {"name": "An attempt at harmonic phonons and their coupling to the electrons by linear response in r²SCAN, without spin–orbit coupling, and then at the Boltzmann equation, whose result our own script scales to the converged plasma energy", "program": "dft", "known_error": "In our tests it gave 0.35 to 1.6 times the measured resistivities of 37 compounds, and typically 0.85 times."}, "notes": ["Spin fluctuations are left out, and if they are strong here they would add to the resistivity.", "The remaining notes are on the crystal's structure and ground state.", "r²SCAN can give a metal moments that are too large, or that the real one lacks, and can choose the wrong order."], "caution": "Some of these results are doubtful; see the notes after them.", "values": {"resistivity_300K_microohm_cm": null}, "structure": {"cell": {"a": 4.401, "b": 21.272, "c": 4.495}, "sites": [["Y", "4c", 0, 0.1898, 0.25], ["Sc", "4c", 0, 0.56, 0.25], ["Sc", "4c", 0, 0.945, 0.25], ["Sn", "4c", 0, 0.3401, 0.25]], "relaxed_in": "r²SCAN", "starting_structure": "a calculated one from the Alexandria database"}, "ground_state": {"method": "r²SCAN", "program": "dft", "energy_above_hull_meV_per_atom": 23, "magnetic_order": "antiferromagnetic"}, "notes_on_the_results": {"notes": ["No value is given. The ground state has moments, which a run in PBEsol didn't keep, and this calculation is of the crystal without them.", "The run's numbers follow all the same. They may be far off.", "The DFT code relaxed the crystal again in r²SCAN, where its volume is 0.2% smaller. Linear response gave its harmonic phonons and their coupling to the electrons, on a mesh that stands for a supercell 13 Å wide. The electrons' smearing of 0.4 eV, with which the phonons were calculated, can hide a weak charge-density wave. For the sums over the Fermi surface, the phonons and their coupling were interpolated onto a much denser mesh.", "By the Boltzmann equation, phonons give a perfect crystal 144 μΩ cm at 300 K, as the inverse of its mean conductivity. It is 116 along a, 452 along b and 100 along c.", "Carriers, in r²SCAN: a plasma energy of 2.06 eV, 1.24 states per eV per atom at the Fermi level, and a root mean square speed of 0.19 × 10⁶ m/s. The plasma energy is a root mean square over directions. It is 2.38 along a, 1.15 along b and 2.39 along c. The density of states is averaged over much less than 0.1 eV, and a mean over that range differs from it.", "Scattering: λ = 0.46, and λ_tr = 0.53 with each collision counted by how much it turns the current. Half of λ_tr comes from phonons under 16.2 meV. The lifetime, by Drude's formula, is 8.02 fs.", "In μΩ cm, the resistivity is 1207 λ_tr over the square of the plasma energy in eV, times 0.96 for how fully 300 K excites the phonons, and times 0.99 for the rest: the current favours the states that scatter least, and the bands change within kT of the Fermi level. With only the temperature and the phonons' excitation changed, as in Ziman's formula, it rises by 0.359% per K at 300 K, and falls to 23.3 μΩ cm at 77 K, where that formula errs high. Half of the resistivity at 77 K comes from phonons under 14.7 meV.", "The mean free path, weighted by the current, is 1.82 nm. That is so short that a real crystal's resistivity would begin to saturate, below this value. A square wire 8 nm wide along c, the best of three directions at right angles, would have 113 μΩ cm, if its walls scatter every electron diffusely. Wires in other directions may differ: in our two tests on cubic metals, they gave up to 7% more in NiAl, and about twice as much in ReO₃.", "By Drude's formula, the resistivity is scaled from the plasma energy on the Fermi surface's mesh to the converged one. The mean free path isn't scaled, and its change with the mesh isn't given. With an eighth of the points on the mesh for the Fermi surface, the resistivity comes out within 1%, and the wire's differs by under 1%. The density of states on the mesh for the Fermi surface is 4% below the converged one, so λ is probably about as much too low. The figure that is given for the states at the Fermi level is the converged one, and not the mesh's. The phonons' own mesh wasn't refined. The phonons were calculated directly at none of the wavevectors that would double the primitive cell, so an instability there could be missed."]}, "run_times": {"this_property": ["r²SCAN single point, 2 runs (8 atoms): 8 s (48 k-points) and 23 s (432 k-points) on 4 vCPUs (Intel Xeon).", "r²SCAN relaxation (8 atoms, 243 k-points, 5 steps): 14 s on 16 vCPUs (Intel Xeon).", "r²SCAN DFPT electron–phonon coupling with its ground state, Boltzmann resistivity and Eliashberg equations (8 atoms, 243 k-points, 9-point q-mesh, 4,608-point fine k- and q-mesh): 22 min on 60 vCPUs (Intel Xeon).", "Together these used 22 vCPU-hours."]}}